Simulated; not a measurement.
{"formula": "LiSr2NTe", "space_group": "P4/mmm", "property": "spin–orbit splittings at the band edges", "method": {"name": "r²SCAN with spin–orbit coupling", "program": "dft", "known_error": "In our tests on 11 semiconductors with no atom heavier than tellurium, r²SCAN's split-off energies were typically 5% under the measured ones (in Carrier and Wei, arXiv:cond-mat/0403409), while its gaps are usually too narrow, and its spin splittings have had only one test against measurement (Sakano et al., arXiv:1205.3005)."}, "notes": ["The bands, and so the gap, were made self-consistent with spin–orbit coupling, with no atom moved.", "The crystal has an inversion, which with time reversal keeps every level twofold, so no band's spins are split."], "caution": "The crystal's structure or ground state is in some doubt; see the notes after the results.", "structure": {"cell": {"a": 5.27, "c": 4.288}, "sites": [["Li", "1a", 0, 0, 0], ["Sr", "2e", 0, 0.5, 0.5], ["N", "1b", 0, 0, 0.5], ["Te", "1c", 0.5, 0.5, 0]], "relaxed_in": "r²SCAN", "starting_structure": "a calculated one from the Alexandria database"}, "values": {"r²SCAN_gap_without_the_coupling_eV": 0.41, "r²SCAN_gap_with_the_coupling_eV": 0.39, "valence_top_at": "Z", "conduction_bottom_at": "Γ", "valence_spin_splitting_meV": 0, "valence_spin_splitting_coefficient_α_eV_Å": 0, "conduction_spin_splitting_meV": 0, "conduction_spin_splitting_coefficient_α_eV_Å": 0}, "ground_state": {"method": "r²SCAN", "program": "dft", "energy_above_hull_meV_per_atom": 40, "magnetic_order": "none"}, "notes_on_the_results": {"notes": ["Without the coupling, neither edge is a threefold level that lies clear of the other bands, so no split-off energy is given.", "The remaining notes are on the crystal's structure and ground state.", "In r²SCAN, a gap as narrow as this crystal's is often half the real one, or less."]}, "run_times": {"this_property": ["r²SCAN+SOC single point with band energies (5 atoms, 175 k-points, with a search for the band edges over many further k-points): 13 s on 16 vCPUs (Intel Xeon)."]}}